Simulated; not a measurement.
{"formula": "TlMgNpCl6", "space_group": "P-31c", "property": "relaxed structure and formation energy", "method": {"name": "r²SCAN+U (U = 1 eV on Np)", "program": "dft", "known_error": "On 18 oxides and halides of Np and Pu in our tests, each left out of the fit of its elements' energies, it missed measured formation enthalpies by 0.04 eV per atom on average, but, partly against estimated enthalpies, it put some halides 0.05 to 0.27 too low."}, "notes": ["A learned potential took the relaxation's first steps, and DFT finished it. No distortion of lower symmetry was looked for, except any that an order of spins or orbitals brings, so the crystal may be unstable against one.", "The values with spin–orbit coupling rest on a further run, with no atom moved and the spins started along c. All the others leave it out.", "The hull is built from a list of measured and predicted phases of these elements, in the same method. Most of those were relaxed by a learned potential and then loosely by DFT, which in a few left the potential's cell as it was.", "The energies of the metals with a U, and of O₂, F₂ and Cl₂, each have a shift that is fitted to measured formation enthalpies.", "In our tests on halides, partly against estimated enthalpies, the method favoured trivalent Np too much, by up to 0.25 eV per atom, which bears on the energy above the hull.", "The formation energy is relative to hcp Tl, hcp Mg, Np's fitted energy and Cl₂'s fitted energy.", "Our list of phases has no other structure of this formula, so none was compared.", "The moments on neptunium are the spins alone, without the orbital moment, which opposes the spin and is usually as large or larger. The real moments on neptunium, and their order, may be quite different, or they may vanish.", "Neptunium has no stable isotope, so this crystal is radioactive.", "The formation energy isn't corrected for spin–orbit coupling.", "In our tests on NpO₂ and PuO₂, the gap in r²SCAN+U was 0.9 to 1.4 eV too narrow (against the measured gaps in McCleskey et al., J. Appl. Phys. 113, 013515, 2013).", "With spin–orbit coupling a gap in r²SCAN+U is usually too narrow, so it needn't be nearer the real one than the gap without.", "r²SCAN+U can choose the wrong magnetic order, or give one to a crystal that really has none."], "caution": "Some of these results are doubtful; see the notes after them.", "values": {"formation_energy_eV_per_atom": -2.029, "energy_above_hull_meV_per_atom": 55, "band_gap_eV": 2.9, "gap_is_direct": false, "least_direct_gap_eV": 2.92, "density_g_per_cm3": 3.97, "volume_Å3_per_atom": 31.49, "magnetic_order": "ferromagnetic", "kind_of_order_is_decided_in_this_method": false, "net_moment_μB_per_formula_unit": 4.0, "band_gap_with_spin_orbit_eV": 2.73, "dimensions_of_bonding": 3, "is_polar": false, "nearest_neighbours_Å": {"Mg–Cl": 2.52, "Np–Cl": 2.76, "Tl–Cl": 3.22}, "neighbours": {"Tl": "6 Cl at 3.22 Å [TlCl₆ octahedron]", "Mg": "6 Cl at 2.52 Å [MgCl₆ octahedron, angles 86 to 95°]", "Np": "6 Cl at 2.76 Å [NpCl₆ octahedron, angles 77 to 95°]", "Cl": "1 Mg at 2.52 Å, 1 Np at 2.76 Å and 1 Tl at 3.22 Å"}, "lowest_mixture_of_other_formulas": [{"formula": "Tl2NpCl5", "space_group": "Pnma", "share_of_atoms": 0.444, "formation_energy_eV_per_atom": -1.848, "structure_is_from": "Alexandria"}, {"formula": "MgCl2", "space_group": "R-3m", "share_of_atoms": 0.333, "formation_energy_eV_per_atom": -2.148, "structure_is_from": "the Materials Project"}, {"formula": "NpCl3", "space_group": "P6_3/m", "share_of_atoms": 0.222, "formation_energy_eV_per_atom": -2.461, "structure_is_from": "the Materials Project"}], "energy_above_that_mixture_meV_per_atom": 55}, "structure": {"cell": {"a": 6.953, "c": 13.541}, "sites": [["Tl", "2b", 0, 0, 0], ["Mg", "2c", "1/3", "2/3", 0.25], ["Np", "2d", "2/3", "1/3", 0.25], ["Cl", "12i", 0.0267, 0.3831, 0.1425]], "relaxed_in": "r²SCAN+U (U = 1 eV on Np)", "before_relaxation": {"source": "a calculated one from the Alexandria database", "space_group": "P-31c", "cell": {"a": 6.945, "c": 13.885}, "sites": [["Tl", "2b", 0, 0, 0], ["Mg", "2c", "1/3", "2/3", 0.25], ["Np", "2d", "2/3", "1/3", 0.25], ["Cl", "12i", 0.0224, 0.3836, 0.144]]}}, "notes_on_the_results": {"notes": ["The lowest orders that were compared lie within 1 meV per magnetic atom of each other, so in this method the crystal would order only below about 10 K, if at all, unless other pairs of spins couple more strongly.", "Through its 6 Cl, Tl shares corners with 6 Mg and 6 Np. Through its 6 Cl, Mg shares edges with 3 Np, and corners with 6 Tl. Through its 6 Cl, Np shares edges with 3 Mg, and corners with 6 Tl.", "The magnetic order is undecided, since the lowest states are too close to rank with confidence.", "Occupations of the f shells' natural orbitals, out of 1 for each spin, with U = 1 eV on Np: Np, majority 1.00 × 4, 0.05, 0.02 × 2 and minority 0.04, 0.03 × 2, 0.01 × 3, 0.00. These 5f orbitals are found without spin–orbit coupling, which would mix them, so the real states are combinations of them.", "The electrons with a U may settle in several states, and this is the lowest that a search found in this cell.", "The band gap is indirect, from a point near k = (0.11, 0.06, 0) to a point near k = (0.61, −0.28, 0.33). Both edges of the gap belong to the majority spin. The least direct gap within one spin lies at a point near k = (0.11, 0.06, 0). Here k is in the reciprocal axes of the conventional cell."]}, "run_times": {"relaxation_and_ground_state": ["The learned potential PET-OMat, first guess at the structure, which DFT may not use (18 atoms): 7 s on 4 vCPUs (Intel Xeon).", "r²SCAN+U single point, 8 runs (18 atoms, spin-polarised): from 34 s (12 k-points, light settings) to 2.1 min (32 k-points) on 4 vCPUs (Intel Xeon), summing to 7.4 min.", "r²SCAN+U single point, 4 runs (36 atoms, spin-polarised, light settings): from 13 s (6 k-points) to 90 s (16 k-points) on 16 vCPUs, summing to 2.4 min.", "r²SCAN+U search for the lowest filling of the orbitals, 2 runs (18 atoms, 12 k-points, spin-polarised, light settings): 36 to 47 s each on 4 vCPUs (Intel Xeon).", "r²SCAN+U relaxation, 3 runs (18 atoms, spin-polarised): from 22 s (75 k-points, 2 steps) to 2.2 min (32 k-points, 10 steps) on 16 vCPUs, summing to 3.2 min.", "r²SCAN+U single point with band energies, 3 runs (18 atoms, spin-polarised): from 11 s (12 k-points, bands at 16 k-points) to 77 s (75 k-points, bands at 31 k-points) on 16 vCPUs, summing to 1.9 min.", "r²SCAN+U+SOC single point with band energies, 2 runs (18 atoms, 12 k-points): 2.3 min (bands at 16 k-points) and 11 min (with a search for the band edges over many further k-points) on 16 vCPUs (Intel Xeon).", "Together these used 6.2 vCPU-hours."]}}